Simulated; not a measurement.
{"formula": "CaFeSn3", "space_group": "I4mm", "property": "plasma frequency and Fermi velocity", "method": {"name": "r²SCAN", "program": "The DFT code and BoltzTraP2 26.3.1", "known_error": "In our tests on 28 metals, its plasma frequencies missed the measured ones by 13% in the median and were mostly too high, most of all in the magnets Fe and FeSn, at 1.7 and 2.6 times the measured."}, "notes": ["BoltzTraP2 interpolated the bands from 399 irreducible k-points. The sums over the Fermi surface are at 300 K, without spin–orbit coupling. The plasma frequency is Drude's, unscreened. All electrons are taken to have one mean free path λ, which isn't calculated. Correlations that make electrons heavier are left out.", "These are the figures of the magnetic order that is given, and can change much with that order.", "The remaining notes are on the crystal's structure and ground state.", "r²SCAN puts the magnetic metals Cr, Fe and Co too low in energy beside many of their compounds, so one that has been made can seem unstable, most of all where that element is among its competing phases. r²SCAN puts grey tin, the reference for Sn, about 0.1 eV per atom too far below white tin, the metal (against the real difference in Mehl et al., arXiv:2010.07168). So a metal's formation energy can be about 0.1 eV too high for each Sn atom, as our fit to measured intermetallics also finds, with a wide scatter. That changes its energy above the hull only where elemental Sn is a competing phase.", "r²SCAN can give a metal moments that are too large, or that the real one lacks, and can choose the wrong order."], "structure": {"cell": {"a": 4.782, "c": 10.851}, "sites": [["Ca", "2a", 0, 0, 0], ["Fe", "2a", 0, 0, 0.3224], ["Sn", "2a", 0, 0, 0.551], ["Sn", "4b", 0, 0.5, 0.2417]], "relaxed_in": "r²SCAN", "starting_structure": "a guess, made by putting other elements into a known structure and scaling its cell"}, "values": {"plasma_frequency_eV": 3.52, "rms_fermi_velocity_1e5_m_per_s": 4.87, "resistivity_times_mean_free_path_1e-16_ohm_m2": 22.6, "lowest_plasma_frequency_eV": 3.34, "highest_plasma_frequency_eV": 3.61, "resistivity_times_mean_free_path_along_best_axis_1e-16_ohm_m2": 21.7, "resistivity_times_mean_free_path_along_worst_axis_1e-16_ohm_m2": 24.5, "spin_polarisation_of_current_percent": 44}, "ground_state": {"method": "r²SCAN", "program": "dft", "energy_above_hull_meV_per_atom": 213, "magnetic_order": "ferromagnetic"}, "notes_on_the_results": {"notes": ["The plasma frequency is 3.61 eV in the ab plane and 3.34 along c, with a root mean square of 3.52.", "The resistivity times λ is 21.7 × 10⁻¹⁶ Ω m² in the ab plane and 24.5 along c, with a harmonic mean of 22.6.", "The mean plasma frequency is 2.99 eV for the majority spin and 1.86 eV for the minority spin, which add in squares. In these sums the two spins have 0.16 and 0.33 states per eV and atom, with root-mean-square velocities of 7.18 and 3.15 × 10⁵ m/s. With one relaxation time, the current's spin polarisation is 44%, in favour of the majority spin."]}, "run_times": {"this_property": ["r²SCAN single point with band energies (5 atoms, 864 k-points, bands at 66 k-points, spin-polarised): 41 s on 4 vCPUs (AMD EPYC).", "r²SCAN single point with band energies, 4 runs (5 atoms, 864 k-points, spin-polarised): from 18 s (bands at 153 k-points) to 27 s (bands at 320 k-points) on 16 vCPUs (AMD EPYC), summing to 86 s.", "BoltzTraP2, band interpolation and Boltzmann transport, 3 runs (5 atoms, 11 bands): from 12 s (399 irreducible k-points) to 17 s (66 irreducible k-points) on 4 vCPUs (AMD EPYC), summing to 42 s.", "Together these used 28 vCPU-minutes."]}}